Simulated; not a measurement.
{"series": "added HX (0.7 per nm², or 1/6 for each (1×1) cell of the unreconstructed face), on bare GaAs(110)", "what_changes": "the halogen X", "about": "These values are gathered from the members' own records, and the series may have further members that aren't given here. A pair of members is compared in the methods that have both. The methods disagree on it if two put it in opposite orders, each by more than any stated margin, and it's otherwise too close to tell if one is within that margin. Signs are counted likewise. A percentage is null where the mean size is within the margin. Agreement between methods doesn't show that they're right.", "quantities": [{"quantity": "the mean energy of HX(g) → HX(surface, split or whole), in eV", "methods_and_checks": ["r²SCAN+rVV10, on the lowest structures that a search on learned potentials and DFT's relaxations found. A mean or a change counts from the starting surface. RPBE, rev-vdW-DF2 and HSE06 are single points on the r²SCAN+rVV10 structures and lattice, and of those only rev-vdW-DF2 has dispersion. The cell keeps the untreated lattice, so a modified layer can be strained. Energies have no zero-point, thermal or spin–orbit terms, and none is a barrier. Against measurements, r²SCAN+rVV10 overbound atoms on metals by a mean 12% of their bonds (28% for halogens), where RPBE erred by 5%, and its shifts of levels were off by 38%. Both missed our marks. No binding energy was checked on a semiconductor."], "members": [{"member": "F", "note": "The added atoms lie on the surface, and break none of its back bonds. Still whole: 0 of the 1 HF.", "r²SCAN+rVV10": -0.96, "RPBE": -0.49, "rev-vdW-DF2": -0.76, "HSE06": -0.7}, {"member": "Cl", "note": "The added atoms lie on the surface, and break none of its back bonds. Still whole: 0 of the 1 HCl.", "r²SCAN+rVV10": -1.32, "RPBE": -0.71, "rev-vdW-DF2": -1.12, "HSE06": -1.05}, {"member": "Br", "note": "The added atoms lie on the surface, and break none of its back bonds. Still whole: 0 of the 1 HBr.", "r²SCAN+rVV10": -1.46, "RPBE": -0.82, "rev-vdW-DF2": -1.26, "HSE06": -1.19}], "agreement": {"margin": 0.03, "all methods": {"on_each_member's_sign": {"agree": 3, "disagree": 0}, "on_each_pair's_order": {"agree": 3, "disagree": 0}}, "RPBE against r²SCAN+rVV10": {"on_each_member's_sign": {"agree": 3, "disagree": 0}, "on_each_pair's_order": {"agree": 3, "disagree": 0}, "mean_difference": 0.573, "mean_absolute_difference_as_percent_of_the_mean_size": 46.0, "mean_absolute_difference_in_changes_between_members_as_percent_of_their_mean_size": 34.0}, "rev-vdW-DF2 against r²SCAN+rVV10": {"on_each_member's_sign": {"agree": 3, "disagree": 0}, "on_each_pair's_order": {"agree": 3, "disagree": 0}, "mean_difference": 0.2, "mean_absolute_difference_as_percent_of_the_mean_size": 16.0, "mean_absolute_difference_in_changes_between_members_as_percent_of_their_mean_size": 0.0}, "HSE06 against r²SCAN+rVV10": {"on_each_member's_sign": {"agree": 3, "disagree": 0}, "on_each_pair's_order": {"agree": 3, "disagree": 0}, "mean_difference": 0.267, "mean_absolute_difference_as_percent_of_the_mean_size": 21.4, "mean_absolute_difference_in_changes_between_members_as_percent_of_their_mean_size": 2.0}}}, {"quantity": "the rise of the vacuum level over the slab's inside, in eV", "methods_and_checks": ["r²SCAN+rVV10, on the lowest structures that a search on learned potentials and DFT's relaxations found. A mean or a change counts from the starting surface. RPBE, rev-vdW-DF2 and HSE06 are single points on the r²SCAN+rVV10 structures and lattice, and of those only rev-vdW-DF2 has dispersion. The cell keeps the untreated lattice, so a modified layer can be strained. Energies have no zero-point, thermal or spin–orbit terms, and none is a barrier. Against measurements, r²SCAN+rVV10 overbound atoms on metals by a mean 12% of their bonds (28% for halogens), where RPBE erred by 5%, and its shifts of levels were off by 38%. Both missed our marks. No binding energy was checked on a semiconductor."], "members": [{"member": "F", "r²SCAN+rVV10": 0.21, "RPBE": 0.21, "rev-vdW-DF2": 0.21, "HSE06": 0.22}, {"member": "Cl", "r²SCAN+rVV10": 0.24, "RPBE": 0.25, "rev-vdW-DF2": 0.24, "HSE06": 0.25}, {"member": "Br", "r²SCAN+rVV10": 0.24, "RPBE": 0.25, "rev-vdW-DF2": 0.24, "HSE06": 0.26}], "agreement": {"margin": 0.03, "all methods": {"on_each_member's_sign": {"agree": 3, "disagree": 0}, "on_each_pair's_order": {"agree": 0, "disagree": 0, "too_close_to_tell": 3}}, "RPBE against r²SCAN+rVV10": {"on_each_member's_sign": {"agree": 3, "disagree": 0}, "on_each_pair's_order": {"agree": 0, "disagree": 0, "too_close_to_tell": 3}, "mean_difference": 0.00667, "mean_absolute_difference_as_percent_of_the_mean_size": 2.9, "mean_absolute_difference_in_changes_between_members_as_percent_of_their_mean_size": null}, "rev-vdW-DF2 against r²SCAN+rVV10": {"on_each_member's_sign": {"agree": 3, "disagree": 0}, "on_each_pair's_order": {"agree": 0, "disagree": 0, "too_close_to_tell": 3}, "mean_difference": 0.0, "mean_absolute_difference_as_percent_of_the_mean_size": 0.0, "mean_absolute_difference_in_changes_between_members_as_percent_of_their_mean_size": null}, "HSE06 against r²SCAN+rVV10": {"on_each_member's_sign": {"agree": 3, "disagree": 0}, "on_each_pair's_order": {"agree": 0, "disagree": 0, "too_close_to_tell": 3}, "mean_difference": 0.0133, "mean_absolute_difference_as_percent_of_the_mean_size": 5.8, "mean_absolute_difference_in_changes_between_members_as_percent_of_their_mean_size": null}}}, {"quantity": "the energy to take off GaX(g), in eV", "methods_and_checks": ["r²SCAN+rVV10. Each value is one local removal from the lowest structure that a search found, with ligands from within 5 Å. What stays behind was only relaxed, so a value is an upper bound, and can jump by several eV between members with the atom that was within reach and how well its hole heals. All the methods share those structures, so their agreement doesn't make such a jump a trend in etching. None has been checked against a measurement. RPBE, rev-vdW-DF2 and HSE06 are single points on the r²SCAN+rVV10 structures and lattice, and of those only rev-vdW-DF2 has dispersion. The cell keeps the untreated lattice, so a modified layer can be strained. Energies have no zero-point, thermal or spin–orbit terms, and none is a barrier."], "members": [{"member": "F", "note": "Bonds cut: 3 As–Ga. It had 1 of its 1 ligand already.", "r²SCAN+rVV10": 2.72, "RPBE": 1.44, "rev-vdW-DF2": 1.9, "HSE06": 2.32}, {"member": "Cl", "note": "Bonds cut: 3 As–Ga. It had 1 of its 1 ligand already.", "r²SCAN+rVV10": 2.87, "RPBE": 1.46, "rev-vdW-DF2": 2.07, "HSE06": 2.41}, {"member": "Br", "note": "Bonds cut: 3 As–Ga. It had 1 of its 1 ligand already.", "r²SCAN+rVV10": 2.9, "RPBE": 1.44, "rev-vdW-DF2": 2.1, "HSE06": 2.41}], "agreement": {"margin": 0.03, "all methods": {"on_each_member's_sign": {"agree": 3, "disagree": 0}, "on_each_pair's_order": {"agree": 0, "disagree": 0, "too_close_to_tell": 3}}, "RPBE against r²SCAN+rVV10": {"on_each_member's_sign": {"agree": 3, "disagree": 0}, "on_each_pair's_order": {"agree": 0, "disagree": 0, "too_close_to_tell": 3}, "mean_difference": -1.38, "mean_absolute_difference_as_percent_of_the_mean_size": 48.9, "mean_absolute_difference_in_changes_between_members_as_percent_of_their_mean_size": 100.0}, "rev-vdW-DF2 against r²SCAN+rVV10": {"on_each_member's_sign": {"agree": 3, "disagree": 0}, "on_each_pair's_order": {"agree": 2, "disagree": 0, "too_close_to_tell": 1}, "mean_difference": -0.807, "mean_absolute_difference_as_percent_of_the_mean_size": 28.5, "mean_absolute_difference_in_changes_between_members_as_percent_of_their_mean_size": 11.1}, "HSE06 against r²SCAN+rVV10": {"on_each_member's_sign": {"agree": 3, "disagree": 0}, "on_each_pair's_order": {"agree": 2, "disagree": 0, "too_close_to_tell": 1}, "mean_difference": -0.45, "mean_absolute_difference_as_percent_of_the_mean_size": 15.9, "mean_absolute_difference_in_changes_between_members_as_percent_of_their_mean_size": 50.0}}}]}